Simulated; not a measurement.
{"formula": "KLiIn2I8", "space_group": "P-3", "property": "Bader charges", "method": {"name": "r²SCAN+rVV10, with Bader's analysis of the density", "program": "our DFT code", "known_error": "In our tests on over 100 crystals, our DFT code's and VASP's mean charges of an element differed by 0.01 e in the median, and by about 0.3 e at most, in perchlorates, where our DFT code's match a calculation with all the electrons."}, "notes": ["A Bader charge is not an oxidation state: in a salt it's usually smaller, and in an alloy it also counts how the atoms share the space.", "Our own script averages the atoms' charges, and gives any maximum of the density on a bond between two like atoms of a non-metal or metalloid to those atoms.", "The values leave out spin–orbit coupling.", "The remaining notes are on the crystal's structure and ground state.", "The gap of a halide in r²SCAN+rVV10 is typically 25 to 35% too narrow, by our tests.", "With spin–orbit coupling a gap in r²SCAN+rVV10 is usually too narrow, so it needn't be nearer the real one than the gap without."], "values": {"mean_charges_e": {"K": 0.91, "Li": 0.91, "In": 1.14, "I": -0.51}, "mean_basin_volumes_Å3": {"K": 28.8, "Li": 4.1, "In": 21.7, "I": 51.5}}, "structure": {"cell": {"a": 7.369, "c": 10.396}, "sites": [["K", "1a", 0, 0, 0], ["Li", "1b", 0, 0, 0.5], ["In", "2d", "1/3", "2/3", 0.2564], ["I", "2d", "1/3", "2/3", 0.9942], ["I", "6g", 0.0227, 0.332, 0.6697]], "relaxed_in": "r²SCAN+rVV10", "starting_structure": "a calculated one from the Alexandria database"}, "ground_state": {"method": "r²SCAN+rVV10", "program": "our DFT code", "energy_above_hull_meV_per_atom": 23, "magnetic_order": "none"}, "run_times": {"this_property": ["Our DFT code, r²SCAN+rVV10 single point with Bader charges (12 atoms, 81 k-points): 41 s on 4 vCPUs (Intel Xeon)."]}}